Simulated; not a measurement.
{"formula": "ZrCu2Zn", "space_group": "Fm-3m", "property": "surface energy and work function", "of": {"face": "(1 1 1)", "terminations": ["Cu, with Zn at 0.89 Å beneath it as cut", "Zr, with Cu at 0.89 Å beneath it as cut"]}, "method": {"name": "r²SCAN on a slab", "program": "dft", "known_error": "In our r²SCAN tests, work functions were 0.2 eV too low on average and up to 0.7 (37 faces of 16 crystals), and five elements' mean surface energies within 21% of measurement; compounds' are untested."}, "notes": ["The surface stress is rough: in our test on one face of a metal, it went from 0.8 to 1.9 N/m with the mesh and the thickness.", "The cut breaks 24.3 Zr–Cu (2.67 Å), 18.3 Cu–Cu (3.08 Å), 18.3 Zr–Zn (3.08 Å) and 12.2 Cu–Zn (2.67 Å) bonds per nm², for the two new faces together.", "The slab's two sides differ, so its energy and stress are their means, and any pair of numbers is in the order of the terminations.", "The slab is bare and stoichiometric. A learned potential (PET-OMat) chose its cut and starting positions, from which r²SCAN relaxed it, with its middle held. A reconstruction may have been missed, and no other thickness was tried."], "structure": {"cell": {"a": 6.16}, "sites": [["Zr", "4a", 0, 0, 0], ["Cu", "8c", 0.25, 0.25, 0.25], ["Zn", "4b", 0.5, 0.5, 0.5]], "relaxed_in": "r²SCAN", "starting_structure": "a measured one from the Crystallography Open Database", "slab": {"atoms": 16, "thickness_A": 14.2, "surface_cell": {"a": 4.36, "b": 4.36, "gamma": 120.0}}}, "values": {"mean_surface_energy_J_per_m2": 1.94, "work_function_eV": [3.75, 2.82], "mean_tensile_surface_stress_averaged_over_directions_N_per_m": 3.1, "outer_atoms_move_out_from_slab_middle_A": [{"Cu": -0.16}, {"Zr": -0.13}]}, "ground_state": {"method": "r²SCAN", "program": "dft", "energy_above_hull_meV_per_atom": 0, "magnetic_order": "none"}, "notes_on_the_results": {"notes": ["Another cut of this face gives 1.94 J/m², as the mean of its two sides.", "Another cut of this face gives 1.88 J/m²."]}, "run_times": {"this_property": ["The learned potential PET-OMat, first guess at the structure, which DFT may not use (4 atoms): 8 s on 4 vCPUs (Intel Xeon).", "The learned potential PET-OMat, screening and relaxations of candidate slabs, 3 runs (at most 112 atoms): from 35 s (1 face) to 2.1 min (8 faces) on 16 vCPUs (AMD EPYC), summing to 3.4 min.", "r²SCAN relaxation in a fixed cell, 6 runs (cell with vacuum): from 19 s (16 atoms, 81 k-points, 5 steps) to 72 s (32 atoms, 45 k-points, 5 steps) on 16 vCPUs, summing to 4.5 min.", "r²SCAN single point, 7 runs: from 27 s (20 atoms, 169 k-points, cell with vacuum) to 86 s (32 atoms, 104 k-points, cell with vacuum) on 16 vCPUs (AMD EPYC), summing to 5.6 min.", "r²SCAN single point, 4 runs: from 22 s (4 atoms, 3,211 k-points) to 72 s (4 atoms, 3,510 k-points) on 4 vCPUs (AMD EPYC), summing to 3.0 min.", "Together these used 3.8 vCPU-hours.", "These runs were for 6 cuts of its faces together."]}}